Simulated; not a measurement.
{"formula": "Na3LiPu3S8", "space_group": "R-3m", "property": "refractive index and optical absorption", "method": {"name": "r²SCAN by independent particles, moved to HSE06's gap, without excitons, local fields, phonons or spin–orbit coupling", "program": "dft", "known_error": "We have no test on magnets, and in our tests on 54 other crystals with direct gaps over 1.2 eV, it missed the refractive index measured below the gap by 3% on average."}, "notes": ["Spin–orbit coupling, which is left out, splits a partly filled f shell, and may change the gap and this spectrum markedly.", "The onsets share the error of HSE06's gap. We have no test on such magnets, and in our tests on four magnetic dioxides of actinides HSE06 missed the measured gap by 0.3 eV on average.", "The remaining notes are on the crystal's structure and ground state.", "A partly filled 5f shell has several states in r²SCAN, and a calculation can end in one that is up to 0.1 eV per atom above the lowest, with another gap and another ranking of the magnetic orders.", "r²SCAN puts the filled 5f levels of plutonium too high and the empty ones too low, so the real gap may be much wider than r²SCAN's.", "r²SCAN can choose the wrong magnetic order, or give one to a crystal that really has none."], "caution": "Some of these results are doubtful; see the notes after them.", "structure": {"cell": {"a": 7.918, "c": 19.645}, "sites": [["Na", "9d", 0.5, 0, 0.5], ["Li", "3a", 0, 0, 0], ["Pu", "9e", 0.5, 0, 0], ["S", "6c", 0, 0, 0.2555], ["S", "18h", 0.1622, 0.8378, 0.5941]], "relaxed_in": "r²SCAN", "starting_structure": "a calculated one from the Alexandria database"}, "values": {"refractive_index_at_long_wavelengths": 2.53, "electronic_permittivity": 6.43, "refractive_index_at_589_nm": 2.63, "refractive_index_at_589_nm_by_polarisation": {"across c": 2.73, "along c": 2.49}, "birefringence_at_long_wavelengths": 0.479, "birefringence_at_589_nm": 0.577, "abbe_number": null, "onset_of_direct_absorption_at_1_per_μm_eV": 1.56, "onset_above_band_gap_eV": 0.13, "onset_of_direct_absorption_at_10_per_μm_eV": 1.83, "direct_absorption_at_589_nm_per_μm": 18, "efficiency_of_an_ideal_solar_cell_0.5_μm_thick_by_direct_absorption_percent": 28.3}, "ground_state": {"method": "r²SCAN", "program": "dft", "energy_above_hull_meV_per_atom": 68, "magnetic_order": "antiferromagnetic", "kind_of_order_is_decided_in_this_method": false}, "notes_on_the_results": {"notes": ["Every transition is moved up by 0.79 eV, which makes the least direct gap 1.42 eV, as in HSE06. That is also its band gap.", "The transition across r²SCAN's least direct gap is forbidden or nearly so: its Kane energy 2|p|²/m is under 0.01 eV. The first transition at that point whose mean Kane energy is 1 eV or more lies 2.58 eV higher.", "Some polarisation reaches 1 per μm at 1.51 eV, and at 1.75 eV all of them do, a spread of 0.24 eV. By axis, it is first reached at 1.54 eV across c and 1.75 eV along c.", "Up to 8 eV, the mean ε₂, smoothed by 0.1 eV, has peaks of 4.5 at 2.0 eV, 7.3 at 4.0 eV and 4.1 at 5.6 eV.", "Light of 589 nm lies above the direct gap, so the index there is the real part of a complex one, which we haven't tested and which can change fast with the wavelength. The mean index doesn't rise from 656 nm to 486, where it is 3.04 and 2.40, so it has no Abbe number.", "Sunlight (AM1.5G) offers 31.9 mA/cm² above the band gap of 1.42 eV, of which a film 500 nm thick on a mirror, with no reflection at its front, absorbs 27.4. With only the radiative loss of a perfect absorber with that gap, a film's efficiency would be 28.3%. That is as uncertain as the absorption near the edge.", "The shift exceeds the gap that it corrects, so the strength of the absorption near the edge is uncertain. Where that absorption is strong, the index is uncertain too, even at long wavelengths. In a magnet one shift for all transitions is crude, and those within an ion's own shell, which colour many such crystals, are missing. Its magnetic order, with its orbitals, has less symmetry than the given structure, and so adds to any difference between polarisations. Domains, or warmth, would average that part out. With Pu, spin–orbit coupling could lower the edge by anything from almost nothing to about 1.2 eV, and no value from this spectrum is corrected for that. If p, d or f levels of Pu form a band edge, spin–orbit coupling mixes them, which can brighten a weak or forbidden transition, though not one that parity forbids, and can shrink the spread between polarisations. r²SCAN misplaces the f levels of Pu, so the transitions from or to them are unreliable.", "The order of its spins splits polarisations that the given structure makes alike, so the spread of the onsets is unsure, and the birefringence may owe something to that order.", "The remaining notes are on the crystal's structure and ground state.", "The ground state's moments on plutonium are the spins alone, without the orbital moments that spin–orbit coupling brings. The real moments on plutonium, and their order, may be quite different, or they may vanish.", "The magnetic order is undecided, since the lowest states are too close to rank with confidence.", "In its magnetic order, a distortion strains the crystal by up to 0.4% and shifts atoms by up to 0.01 Å, which is averaged out in the structure that is given."]}, "run_times": {"this_property": ["HSE06 single point with band energies, 2 runs (30 atoms, 15 k-points, bands at 7 k-points, spin-polarised): 32 to 45 min each on 32 vCPUs (Intel Xeon).", "PBEsol+U single point, 2 runs (30 atoms, 4 k-points, spin-polarised): 25 s to 7.0 min each on 4 vCPUs (Intel Xeon).", "PBEsol+U search for the lowest filling of the orbitals (30 atoms, 4 k-points, spin-polarised, light settings): 6.0 min on 4 vCPUs (Intel Xeon).", "r²SCAN single point with independent-particle optics, 2 runs (30 atoms, 64 k-points, spin-polarised): 2.8 min (1 k-point for the optics, 116 empty bands) and 46 min (203 empty bands, k·p interpolation between the k-points) on 16 vCPUs (Intel Xeon).", "Together these used 55 vCPU-hours."]}}